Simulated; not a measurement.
{"formula": "HfV2", "space_group": "Fd-3m", "property": "relaxed structure and ground state", "method": {"name": "AM05", "program": "VASP 6.6.1", "in_general": "The crystal is relaxed with density functional theory in VASP, a plane-wave PAW code, using AM05, a GGA functional, with spin. DFT starts from a learned potential's guess (PET-MAD or PET-OMat) where that lies near the starting structure, and from the starting structure too where the guess goes far. A few collinear magnetic orders are tried wherever a moment survives, and the relaxation keeps the starting symmetry unless such an order lowers it. All this is at 0 K, for perfectly ordered crystals, without zero-point energy, spin–orbit coupling, a Hubbard U or long-range dispersion forces. VASP gives the energies, forces and stresses, and our own optimiser moves the atoms and the cell, with the stress corrected for the finite cutoff."}, "values": {"volume_Å3_per_atom": 15.67, "density_g_per_cm3": 9.9, "formation_energy_eV_per_atom": 0.036, "band_gap_eV": 0.0, "magnetic_order": "none"}, "structure": {"origin_choice": 2, "cell": {"a": 7.218}, "sites": [["Hf", "8a", 0.125, 0.125, 0.125], ["V", "16d", 0.5, 0.5, 0.5]], "relaxed_in": "AM05", "starting_structure": "a measured one from the Crystallography Open Database", "before_relaxation": {"space_group": "Fd-3m", "origin_choice": 2, "cell": {"a": 7.387}, "sites": [["Hf", "8a", 0.125, 0.125, 0.125], ["V", "16d", 0.5, 0.5, 0.5]]}}, "measured": ["Measured at an unlisted temperature: a = 7.387 Å (Rapp and Benediktsson, Physics Letters A 74, 449, 1979; COD 1538991). The relaxed volume is 6.7% smaller."], "notes_on_the_results": {"notes": ["Relaxed HfV₂: space group Fd-3m, 6 atoms in the primitive cell, 15.67 Å³ per atom, 9.90 g/cm³", "Neighbours: Hf has 12 V at 2.99 Å and 4 Hf at 3.13 Å. V has 6 V at 2.55 Å and 6 Hf at 2.99 Å [icosahedron].", "Formation energy: 0.036 eV per atom, from hcp Hf (space group P6_3/mmc) and bcc V (space group Im-3m).", "Magnetism: no moments. No lower state came from starting with parallel or opposed spins. The first, coarse run had moments, which died in the relaxation.", "Band gap (AM05): none, so it is a metal. The density of states at the Fermi level, averaged over about 0.1 eV, is 2.22 per eV per atom."]}, "run_times": {"this_calculation": ["VASP, AM05 single point, 8 runs: from 28 s (6 atoms, 6×6×6 k-mesh, light settings) to 4.4 min (12 atoms, 108 k-points, spin-polarised, light settings) on 16 vCPUs, summing to 13 min.", "The learned potential PET-OMat, finite-difference Hessian to precondition DFT's relaxation, 2 runs (6 atoms): 11 to 12 s each on 4 vCPUs (AMD EPYC).", "VASP, AM05 relaxation, 2 runs (6 atoms, 6×6×6 k-mesh, spin-polarised, 3 steps): 2.2 to 3.0 min each on 16 vCPUs.", "VASP, AM05 single point with band energies (6 atoms, 8×8×8 k-mesh, bands at 68 k-points): 66 s on 16 vCPUs (AMD EPYC).", "Together these used 5.1 vCPU-hours."]}}